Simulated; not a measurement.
{"material": "amorphous C₆₂H₃₈ at 2.110 g/cm³", "family": "covalent amorphous films", "design": {"base": "C", "second": "H", "second_percent": 38, "third": null, "third_percent": 0, "fourth": null, "fourth_percent": 0, "packing": 82}, "nominal_atomic_percent": {"C": 62.0, "H": 38.0}, "method": "One cell of this glass, which learned potentials quenched from the melt and DFT then relaxed. One cell's values scatter about the glass's. Springs hindered gas molecules from forming while it was hot, and where there is Si they also hinder any O from bonding to C or H. The density is an input. So fast a quench leaves far more dangling bonds than a real film has, and the composition may really crystallise or unmix. VASP then calculated the cells in r²SCAN+rVV10 at one k-point, without spin. A cell counts as relaxed if no force is over 0.15 eV/Å. A learned potential proposes how the ions follow a strain or a field, and directions in which it slides are pinned. That can leave one cell's modulus a fifth too high. The moduli are Voigt's averages, an upper bound. Neighbours are counted within 0.4 Å of the sum of their covalent radii but not across four-membered rings, and their means are over the atoms other than hydrogen. The mean bond length averages each kind of bond's median, and leaves out bonds to hydrogen. The formation energy is from the elements' crystals and molecules, whose runs had their own cutoff and k-meshes, with no correction. The electrons' responses are plain r²SCAN's. The spectrum is of independent electrons on a finer mesh, with the empty bands raised by HSE06's shift. The index is at 633 nm, from ε∞ in a finite field, with that spectrum's dispersion. A defect's absorption can pull a cell's index below √ε∞.", "check_against_measurements": {"summary": "Against measurements on deposited films, at their measured densities, this method's mean error, and its root-mean-square error in a change, were: Young's modulus 15% high and 31% (9 cases, and 4 with no value); index 31% high and 76% (10 cases, and 7 with no value); dielectric constant κ 4% low and 23% (13 cases, and 1 with no value). Over amorphous materials of all sorts, they were 1% high and 2% for 50 bond lengths, and 1% high and 13% for 53 coordination numbers. The index did no better than predicting no change. No formation energy or thermal conductivity was compared.", "properties": {"Young's modulus": {"bar": "missed, with an error in a change of 31%, against a bar of 22% and 143% for predicting no change", "least_change_taken_as_resolved": "37%"}, "dielectric constant κ": {"bar": "missed, with an error in a change of 23%, against a bar of 15% and 40% for predicting no change", "least_change_taken_as_resolved": "27%"}, "mean bond length": {"bar": "missed, with an error in a change of 2.7% among films, against a bar of 2% and 22% for predicting no change", "least_change_taken_as_resolved": "4%"}, "mean coordination number": {"bar": "missed, with an error in a change of 13% (15% among films), against a bar of 10% and 69% for predicting no change", "least_change_taken_as_resolved": "17%"}}, "failed": {"refractive index": "an error in a change of 76%, against a bar of 3.5% and 18% for predicting no change"}}, "atoms_in_the_cell": {"C": 85, "H": 52}, "density_g_per_cm3": 2.11, "youngs_modulus_gpa": 204.525, "mean_coordination": 3.365, "mean_bond_length_angstrom": 1.471, "formation_energy_ev_per_atom": 0.199, "pressure_gpa": 13.138, "bulk_modulus_gpa": 162.347, "shear_modulus_gpa": 79.271, "hse06_gap_between_levels_at_gamma_ev": 0.874, "failures": ["It gave no response to a field. The electrons didn't reach self-consistency."], "structure_from_the_learned_potential": {"cubic_cell_side_angstrom": 9.453, "positions_angstrom": {"C": [[8.886, 4.048, 3.8], [1.479, 4.699, 7.367], [6.473, 5.107, 4.787], [6.955, 8.799, 0.824], [9.085, 0.558, 1.136], [2.929, 5.067, 7.403], [5.723, 6.888, 6.567], [4.882, 5.528, 8.575], [8.522, 5.297, 3.284], [0.803, 0.808, 8.592], [8.303, 7.047, 5.038], [4.265, 9.136, 2.12], [7.13, 6.264, 8.582], [5.048, 3.07, 6.082], [7.051, 6.717, 7.237], [4.236, 2.311, 6.929], [1.923, 0.04, 8.606], [0.18, 7.425, 2.363], [8.331, 3.63, 5.088], [3.49, 1.901, 2.952], [6.634, 6.871, 3.092], [6.349, 3.391, 6.535], [3.1, 4.047, 0.299], [2.901, 0.291, 6.368], [8.784, 2.382, 5.657], [5.469, 4.255, 3.858], [8.912, 2.178, 7.019], [1.518, 7.237, 3.069], [3.103, 4.508, 1.637], [2.463, 2.425, 5.172], [6.01, 2.349, 0.743], [3.264, 6.545, 7.289], [6.827, 3.0, 7.787], [7.455, 6.071, 4.07], [6.148, 5.526, 9.184], [0.072, 2.965, 3.084], [5.35, 7.505, 3.654], [8.902, 0.031, 5.267], [1.1, 3.155, 2.181], [5.624, 8.65, 4.597], [9.444, 5.463, 0.959], [0.979, 6.994, 7.024], [7.338, 1.906, 2.872], [3.988, 5.49, 2.185], [3.807, 9.316, 0.75], [2.351, 7.503, 7.238], [1.299, 2.44, 0.951], [2.244, 2.978, 0.075], [4.544, 0.24, 4.489], [4.53, 7.886, 2.475], [7.175, 4.111, 5.585], [9.438, 0.939, 7.42], [7.236, 2.694, 1.563], [2.905, 1.786, 6.474], [5.791, 8.313, 6.045], [9.244, 7.897, 7.154], [8.89, 1.338, 4.766], [4.105, 6.815, 1.561], [8.797, 1.638, 3.319], [5.93, 2.459, 8.699], [8.31, 3.161, 7.963], [3.737, 4.772, 8.677], [2.517, 9.299, 0.453], [4.481, 0.773, 3.085], [4.669, 6.718, 7.681], [0.851, 6.146, 9.389], [8.689, 8.374, 4.439], [9.012, 8.57, 3.102], [4.673, 3.295, 4.702], [9.129, 0.408, 2.548], [4.688, 2.073, 8.202], [3.203, 9.213, 5.027], [8.087, 9.314, 0.363], [4.533, 5.313, 3.404], [0.662, 5.803, 7.921], [2.08, 4.129, 2.48], [9.244, 9.289, 6.603], [8.107, 7.177, 6.518], [3.556, 2.669, 4.217], [4.592, 6.408, 4.367], [6.148, 9.301, 6.857], [9.1, 6.01, 2.149], [2.52, 8.951, 7.377], [5.398, 5.885, 5.504], [0.489, 1.392, 0.446]], "H": [[3.597, 6.716, 4.661], [4.754, 7.611, 8.308], [2.133, 2.035, 7.188], [9.04, 7.973, 8.213], [5.177, 2.967, 1.09], [4.797, 5.144, 6.002], [4.551, 9.339, 9.416], [4.02, 1.591, 8.885], [1.155, 4.581, 6.331], [6.266, 8.295, 0.172], [6.93, 0.92, 2.724], [0.751, 7.223, 0.01], [1.002, 6.6, 6.007], [2.032, 4.586, 3.453], [1.841, 9.253, 1.293], [4.895, 1.038, 5.12], [7.291, 3.763, 1.771], [1.377, 6.969, 4.114], [6.327, 9.149, 7.907], [3.733, 2.445, 2.054], [5.947, 3.795, 3.013], [7.256, 7.641, 2.686], [2.077, 6.452, 2.595], [1.892, 5.973, 0.202], [5.713, 1.333, 0.979], [8.125, 2.469, 1.003], [2.093, 8.151, 3.035], [6.319, 0.846, 6.488], [1.68, 1.83, 4.719], [2.396, 0.073, 4.362], [1.278, 3.761, 7.857], [6.391, 6.221, 2.258], [8.046, 6.391, 9.123], [4.872, 6.755, 0.789], [2.324, 2.489, 8.588], [6.655, 8.888, 1.842], [3.21, 7.089, 1.019], [6.804, 2.351, 3.701], [6.553, 9.135, 4.279], [9.232, 6.457, 5.039], [3.406, 4.532, 6.584], [6.351, 4.985, 0.641], [5.429, 1.242, 2.909], [9.077, 5.581, 7.733], [8.547, 4.171, 7.67], [2.001, 3.382, 5.405], [8.647, 2.996, 8.97], [0.394, 7.831, 1.388], [2.488, 1.505, 2.827], [3.136, 8.141, 5.069], [8.181, 9.37, 8.748], [9.127, 4.457, 0.748]]}}, "structure_relaxed_by_dft": {"cubic_cell_side_angstrom": 9.453, "positions_angstrom": {"C": [[8.906, 4.065, 3.817], [1.482, 4.692, 7.351], [6.465, 5.105, 4.776], [6.951, 8.793, 0.813], [9.072, 0.535, 1.138], [2.94, 5.06, 7.379], [5.717, 6.893, 6.572], [4.888, 5.521, 8.577], [8.512, 5.285, 3.28], [0.783, 0.79, 8.605], [8.291, 7.034, 5.029], [4.289, 9.158, 2.123], [7.131, 6.288, 8.595], [5.051, 3.07, 6.09], [7.052, 6.719, 7.24], [4.254, 2.304, 6.942], [1.921, 0.041, 8.623], [0.205, 7.405, 2.383], [8.35, 3.649, 5.108], [3.463, 1.893, 2.953], [6.629, 6.876, 3.08], [6.352, 3.391, 6.538], [3.105, 4.022, 0.269], [2.914, 0.273, 6.393], [8.809, 2.397, 5.665], [5.462, 4.236, 3.846], [8.926, 2.186, 7.03], [1.529, 7.241, 3.124], [3.098, 4.516, 1.604], [2.473, 2.393, 5.188], [6.01, 2.355, 0.76], [3.27, 6.536, 7.287], [6.836, 3.0, 7.798], [7.444, 6.069, 4.065], [6.154, 5.54, 9.199], [0.083, 2.965, 3.078], [5.347, 7.512, 3.657], [8.874, 0.038, 5.27], [1.107, 3.152, 2.175], [5.631, 8.662, 4.597], [9.424, 5.489, 0.932], [0.985, 6.988, 7.001], [7.335, 1.887, 2.883], [3.989, 5.492, 2.172], [3.829, 9.344, 0.753], [2.349, 7.491, 7.245], [1.28, 2.448, 0.933], [2.238, 2.975, 0.048], [4.543, 0.242, 4.5], [4.527, 7.9, 2.477], [7.173, 4.111, 5.585], [9.43, 0.934, 7.428], [7.242, 2.679, 1.577], [2.922, 1.77, 6.488], [5.794, 8.324, 6.052], [9.254, 7.886, 7.136], [8.894, 1.346, 4.767], [4.074, 6.838, 1.566], [8.786, 1.652, 3.309], [5.944, 2.463, 8.715], [8.316, 3.181, 7.964], [3.756, 4.747, 8.649], [2.535, 9.35, 0.466], [4.483, 0.791, 3.102], [4.673, 6.729, 7.683], [0.839, 6.17, 9.365], [8.671, 8.372, 4.431], [9.004, 8.556, 3.103], [4.679, 3.281, 4.705], [9.134, 0.39, 2.536], [4.698, 2.078, 8.218], [3.207, 9.194, 5.05], [8.107, 9.261, 0.353], [4.534, 5.303, 3.389], [0.663, 5.802, 7.897], [2.063, 4.164, 2.44], [9.235, 9.286, 6.6], [8.103, 7.167, 6.511], [3.567, 2.653, 4.227], [4.593, 6.41, 4.354], [6.141, 9.316, 6.865], [9.096, 6.011, 2.132], [2.515, 8.939, 7.4], [5.392, 5.883, 5.503], [0.475, 1.405, 0.446]], "H": [[3.584, 6.695, 4.641], [4.752, 7.621, 8.319], [2.151, 2.036, 7.195], [9.056, 7.958, 8.2], [5.188, 2.992, 1.115], [4.8, 5.137, 6.0], [4.564, 9.334, 9.406], [4.028, 1.605, 8.91], [1.159, 4.56, 6.313], [6.239, 8.319, 0.158], [6.932, 0.895, 2.724], [0.718, 7.252, 9.423], [1.018, 6.61, 5.977], [2.019, 4.626, 3.418], [1.865, 9.323, 1.317], [4.881, 1.038, 5.143], [7.312, 3.748, 1.787], [1.377, 6.998, 4.176], [6.325, 9.168, 7.917], [3.679, 2.406, 2.026], [5.958, 3.794, 2.992], [7.261, 7.642, 2.672], [2.111, 6.451, 2.68], [1.88, 6.017, 0.2], [5.698, 1.34, 0.995], [8.128, 2.447, 1.009], [2.097, 8.162, 3.075], [6.32, 0.862, 6.497], [1.695, 1.785, 4.743], [2.392, 0.061, 4.392], [1.286, 3.749, 7.842], [6.373, 6.232, 2.241], [8.055, 6.403, 9.13], [4.835, 6.763, 0.783], [2.309, 2.473, 8.567], [6.648, 8.903, 1.83], [3.173, 7.139, 1.038], [6.783, 2.32, 3.713], [6.555, 9.158, 4.279], [9.229, 6.454, 5.037], [3.397, 4.517, 6.553], [6.373, 4.989, 0.653], [5.41, 1.308, 2.942], [9.076, 5.587, 7.716], [8.546, 4.182, 7.627], [1.996, 3.353, 5.396], [8.662, 3.056, 8.978], [0.453, 7.802, 1.409], [2.464, 1.469, 2.863], [3.141, 8.119, 5.082], [8.21, 9.281, 8.737], [9.119, 4.478, 0.703]]}}, "run_times": ["melt and quenches on learned NEPs in LAMMPS, and an anneal on PET-MAD-S 1.6, 6 runs (136 to 137 atoms): 8,337 to 12,046 s each on 4 vCPUs (AMD EPYC).", "r²SCAN+rVV10 relaxation in VASP, 6 runs (136 to 137 atoms): 287 to 2,231 s each on 16 vCPUs (AMD EPYC, Intel Xeon).", "r²SCAN response to a field in VASP, with no result, 3 runs: 66 to 5,298 s each on 16 vCPUs (AMD EPYC).", "r²SCAN+rVV10 elastic constants in VASP, 6 runs (136 to 137 atoms): 606 to 1,582 s each on 16 vCPUs (AMD EPYC).", "HSE06 levels in VASP, 4 runs (136 to 137 atoms): 56 to 141 s each on 16 vCPUs (AMD EPYC, Intel Xeon).", "r²SCAN optical spectrum in VASP, 4 runs (136 to 137 atoms): 307 to 1,002 s each on 16 vCPUs (AMD EPYC).", "r²SCAN response to a field in VASP (137 atoms): 1,262 s on 16 vCPUs (AMD EPYC).", "r²SCAN+rVV10 force constants in VASP (137 atoms): 1,347 s on 16 vCPUs (AMD EPYC)."]}